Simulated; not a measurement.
{"step": "CH3CH(CH3)CH3* → CH3CH(CH2)CH3* + H*", "abbreviations": {"CH3CH(CH2)CH3": "isobutyl, C4H9"}, "face": "NiAl(100)", "about": "Part of a network of reactions for the thermal atomic layer deposition of NiAl on itself. The slab was cut from the crystal at rev-vdW-DF2's lattice (a = 2.881 Å), and is 8.6 Å thick, with its lowest 57% of atoms held and Al outermost. In rev-vdW-DF2 its surface energy is 26% above that of the lowest face that was tried, (110), at chemical potentials midway between those of the film's equilibria with its two neighbouring solids. In rev-vdW-DF2's tests of this slab with Cl, CO and an adatom, a finer k-mesh than the energies' moved an energy of adsorption by up to 0.02 eV (1.4%), a wider cell (where the site was the same) by 0.007 eV (0.4%), and more held layers by 0.03 eV (1.9%), where the percentages are of those energies' mean size.", "method": "Plane-wave PAW DFT in our DFT code. rev-vdW-DF2 made the structures and vibrations, from starts that learned potentials proposed, and r²SCAN+rVV10, optB88-vdW and RPBE are single points on those structures. optB88-vdW is close kin to rev-vdW-DF2, so their agreement shows little, and RPBE has no dispersion, so it binds large fragments too weakly. A star marks what is adsorbed. Each fragment is alone in its cell on a clean face, where a film that grows is crowded and rough. Energies are electronic, with no zero-point energy unless they say so. The slab is Al48Ni36, with its lowest 48 atoms held, in a cell of 1.00 nm² by 27.5 Å, with a dipole correction. Its k-mesh is 2×2 shifted for structures and 3×3 shifted for energies, which are extrapolated from a Gaussian smearing of 0.2 eV. Each energy had a search for lower electronic states. rev-vdW-DF2's also tested for a magnet, and the other methods have spin only where it found one. Wavenumbers are with the slab held still, so by the reduced mass the stretch of a bond to one of its atoms is too low, by up to about half where that atom is much the lighter. Reactants and products are each at their lowest found, and apart, from runs that aren't among those timed here. Free molecules and solids were relaxed in rev-vdW-DF2 too, in cells and meshes of their own, and each method has one cutoff for them and the slab. Atoms count as bonded within 1.22 times the sum of their covalent radii plus 0.1 Å, and hollows of different stacking aren't told apart.", "search": "The learned potential PET-MAD began 18 scans and 40 guesses with the bonds half made, and refined the lowest, which it also tried at 24 other places. Another learned potential climbed from 32 copies of the lowest tops. DFT tried 4 of the lowest paths, and a lower one may exist. Moves between sites and conformers are taken to be faster than the step. One calculator jumped between all these structures, which is the likely cause of any warning on its trajectory's energy.", "known_errors": ["Against 15 barriers of small molecules on Ru, Rh, Ir and NiAl, derived from measurements (three are those of functionals that match molecular beams, one of them RPBE), the mean absolute error was 0.41 eV (46% of the mean size) in rev-vdW-DF2, 0.50 (55%) in r²SCAN+rVV10, 0.35 (39%) in optB88-vdW and 0.16 (18%) in RPBE. On average rev-vdW-DF2 put the 7 from the gas 0.56 eV (77%) too low, the 5 splittings on the surface 0.29 eV (31%) too low and the 3 recombinations 0.28 eV (22%) too high. In rev-vdW-DF2, 29 differences between them of over 0.2 eV (0.87 on average) were 58% off, and 86% had the right sign. So rev-vdW-DF2 missed our pass mark (0.2 eV and 25%, with differences under 50% off and 85% right in sign). RPBE met it. Trends between faces are barely tested. No measured case had a halogen, a precursor or a large ligand, or was on Mo or a silicide.", "A random 162 steps were searched again on PET-MAD alone, about three times as hard and from another seed. In rev-vdW-DF2 its top was over 0.1 eV lower (about 14% of a typical barrier) in 24, and that much higher in 11. Only 10 of the lower ones were converged saddles that lead to the products, and those were at most 0.5 eV lower.", "As a test of the program alone, VASP made r²SCAN+rVV10 single points on the same structures for 1099 steps of smaller fragments without spin. Its barriers differed from our DFT code's by a mean 0.004 eV (0.6% of their mean size), and by at most 0.03."], "outcome": "The top is a saddle that was converged on DFT's forces, with a negative curvature along its mode. DFT relaxations from its two sides gave the structures before and after it. Those could stop at 0.05 eV/Å, so either may be a shelf and no true minimum.", "top_above_the_reactants_eV": {"rev-vdW-DF2": 1.01, "r²SCAN+rVV10": 1.06, "optB88-vdW": 1.06, "RPBE": 1.2, "range": "0.19 eV, 18% of their mean size (0.05 eV without RPBE)"}, "top_above_the_free_molecule_eV": {"rev-vdW-DF2": 0.63, "r²SCAN+rVV10": 0.67, "optB88-vdW": 0.61, "RPBE": 1.37, "range": "0.76 eV, 93% of their mean size (0.06 eV without RPBE)", "signs": "agree"}, "reaction_energy_eV": {"rev-vdW-DF2": -0.56, "r²SCAN+rVV10": -0.62, "optB88-vdW": -0.61, "RPBE": -0.29, "range": "0.33 eV, 63% of their mean size (0.06 eV without RPBE)", "signs": "agree"}, "rates": {"about": "By transition-state theory, at kT/h over the highest in free energy of the top and the two sides, with no tunnelling, diffusion or count of equivalent paths. Where two fragments meet, a constant is per site, and is to be multiplied by both coverages. The adsorbate's atoms vibrate harmonically on a rigid slab, with imaginary modes and those under 50 cm⁻¹ raised to that, which understates the entropy of what is loosely bound.", "°C": [200, 300, 400], "forward": {"rev-vdW-DF2_zero_point_change_to_the_top_eV": -0.17, "rev-vdW-DF2_prefactor_over_the_top_at_300_°C_per_s": "7.0e+11", "log10_rate_constant_per_s": {"rev-vdW-DF2": [2.9, 4.4, 5.6], "r²SCAN+rVV10": [2.3, 4.0, 5.2], "optB88-vdW": [2.3, 4.0, 5.2], "RPBE": [0.8, 2.8, 4.2], "range": [2.1, 1.6, 1.4], "range_without_RPBE": [0.6, 0.4, 0.4]}}, "backward": {"rev-vdW-DF2_zero_point_change_to_the_top_eV": -0.02, "rev-vdW-DF2_prefactor_over_the_top_at_300_°C_per_s": "8.6e+12", "log10_rate_constant_per_s": {"rev-vdW-DF2": [-3.6, -0.7, 1.4], "r²SCAN+rVV10": [-4.8, -1.7, 0.5], "optB88-vdW": [-4.7, -1.6, 0.6], "RPBE": [-2.8, 0.0, 1.9], "range": [2.0, 1.7, 1.4], "range_without_RPBE": [1.2, 1.0, 0.9]}}, "from_the_gas": {"about": "Of an ideal gas that is trapped at every collision, and then either leaves or takes this step, on 15 sites a nm².", "collisions_per_site_and_s_at_10_Pa": [11000.0, 9600.0, 8900.0], "log10_chance_per_collision": {"rev-vdW-DF2": [-8.6, -7.6, -6.8], "r²SCAN+rVV10": [-9.0, -7.9, -7.1], "optB88-vdW": [-8.3, -7.4, -6.6], "RPBE": [-16.4, -14.0, -12.3], "range": [8.1, 6.6, 5.7], "range_without_RPBE": [0.7, 0.5, 0.5]}}}, "in_rev-vdW-DF2": {"apart": {"CH3CH(CH3)CH3*": "no bond to the slab", "CH3CH(CH2)CH3*": "C to 1 Al", "H*": "H to 1 Al"}, "along_the_path": {"before": {"eV_against_the_top_on_the_structures_mesh": -1.06, "parting_C7–H8_Å": 1.1, "bonded": "no bond to the slab"}, "top": {"eV_against_the_top_on_the_structures_mesh": 0.0, "parting_C7–H8_Å": 1.5, "bonded": "C to 1 Al; H to 2 Al"}, "after": {"eV_against_the_top_on_the_structures_mesh": -1.49, "parting_C7–H8_Å": 3.18, "bonded": "C to 1 Al; H to 1 Al"}}, "at_the_top": {"bonds_to_the_slab_Å": {"C7–Al(s)": [2.19], "H8–Al(s)": [1.89, 1.97]}, "own_bonds_Å": {"C1–C5": 1.53, "C5–C7": 1.54, "C5–C11": 1.53}, "bader_charge_e": -0.79, "bader_charges_e": {"C1": 0.02, "C5": 0.08, "C7": -0.47, "C11": 0.02}, "work_function_eV": {"clean": 4.22, "with_it": 3.98}, "largest_move_of_a_slab_atom_Å": 0.12, "wavenumbers_cm-1": "1272i 30 38 48 118 154 226 243 295 369 383 491 607 783 848 899 930 941 1001 1051 1109 1151 1167 1213 1291 1300 1346 1364 1376 1429 1435 1447 1451 2717 2780 2917 2921 2969 2983 2987 2992 3002", "structure_Å": "C1 0.00 0.00 3.91; H2 0.72 0.49 3.23; H3 -0.37 0.76 4.62; H4 0.54 -0.76 4.49; C5 -1.16 -0.63 3.14; H6 -0.74 -1.41 2.47; C7 -1.88 0.41 2.26; H8 -2.60 -0.60 1.42; H9 -2.81 0.80 2.71; H10 -1.23 1.30 2.11; C11 -2.15 -1.33 4.08; H12 -2.98 -1.78 3.52; H13 -1.65 -2.13 4.64; H14 -2.57 -0.61 4.80; Al(s) -1.84 0.49 0.07; Al(s) -3.38 -1.84 0.10"}}, "notes": ["In RPBE the reactant lies above the free molecule at this structure, so that method's rates here mean little.", "No barrier was sought between the gas and its adsorbed state."], "run_times": ["a search for a fragment's poses with the learned potential PET-MAD (98 atoms): 557 s on 16 vCPUs (AMD EPYC).", "a search for a step's saddles with the learned potential PET-MAD (98 atoms): 694 s on 16 vCPUs (AMD EPYC).", "rev-vdW-DF2 search for a saddle and its ends in our DFT code, with the learned potential PET-MAD choosing the steps, 2 runs (98 atoms): 1,160 to 3,501 s each on 16 vCPUs (Intel Xeon).", "rev-vdW-DF2 relaxation of a slab in our DFT code (84 atoms): 53 s on 16 vCPUs (Intel Xeon).", "rev-vdW-DF2 single point on a slab in our DFT code, with a search for lower electronic states, 3 runs (84 to 98 atoms): 37 to 302 s each on 16 vCPUs (AMD EPYC, Intel Xeon).", "r²SCAN+rVV10 single point on a slab in our DFT code, with a search for lower electronic states, 2 runs (84 to 98 atoms): 130 to 341 s each on 16 vCPUs (AMD EPYC, Intel Xeon).", "optB88-vdW single point on a slab in our DFT code, with a search for lower electronic states, 2 runs (84 to 98 atoms): 73 to 107 s each on 16 vCPUs (Intel Xeon).", "RPBE single point on a slab in our DFT code, with a search for lower electronic states, 2 runs (84 to 98 atoms): 44 to 48 s each on 16 vCPUs (Intel Xeon).", "searches for saddles and their ends with a learned potential, and not DFT (98 atoms): 37 s on one shared H100.", "rev-vdW-DF2 force constants of an adsorbate by finite differences in our DFT code, 3 runs (98 atoms): 348 to 948 s each on 16 vCPUs (AMD EPYC, Intel Xeon)."]}